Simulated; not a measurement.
{"formula": "Ra2HgO2Br2", "space_group": "C2/m", "property": "spin–orbit splittings at the band edges", "method": {"name": "r²SCAN with spin–orbit coupling", "program": "dft", "known_error": "In our tests on 11 semiconductors with no atom heavier than tellurium, r²SCAN's split-off energies were typically 5% under the measured ones (in Carrier and Wei, arXiv:cond-mat/0403409), while its gaps are usually too narrow, and its spin splittings have had only one test against measurement (Sakano et al., arXiv:1205.3005)."}, "notes": ["The bands, and so the gap, were made self-consistent with spin–orbit coupling, with no atom moved.", "The crystal has an inversion, which with time reversal keeps every level twofold, so no band's spins are split.", "Coordinates of k are in the reciprocal axes of the conventional cell.", "The remaining notes are on the crystal's structure and ground state.", "Nearly all the compounds of Ra from which the hull is built are copies of like elements' compounds, so a missing competing phase is likelier than usual.", "The gap in r²SCAN+rVV10 is typically 20 to 30% too narrow, by our tests."], "values": {"r²SCAN_gap_without_the_coupling_eV": 3.63, "r²SCAN_gap_with_the_coupling_eV": 3.56, "valence_top_at": "zone-boundary point k = (1, 0, −0.5)", "conduction_bottom_at": "Γ", "valence_spin_splitting_meV": 0, "valence_spin_splitting_coefficient_α_eV_Å": 0, "conduction_spin_splitting_meV": 0, "conduction_spin_splitting_coefficient_α_eV_Å": 0}, "structure": {"cell": {"a": 12.27, "b": 4.371, "c": 8.486, "beta": 121.69}, "sites": [["Ra", "4i", 0.1919, 0, 0.754], ["Hg", "2a", 0, 0, 0], ["O", "4i", 0.1809, 0, 0.0635], ["Br", "4i", 0.4272, 0, 0.6424]], "relaxed_in": "r²SCAN+rVV10", "starting_structure": "a guess, made by putting other elements into another crystal's structure, with its cell estimated from like compounds, by learned potentials and a fit to DFT's volumes"}, "ground_state": {"method": "r²SCAN+rVV10", "program": "dft", "energy_above_hull_meV_per_atom": 0, "magnetic_order": "none"}, "notes_on_the_results": {"notes": ["Without the coupling, neither edge is a threefold level that lies clear of the other bands, so no split-off energy is given."]}, "run_times": {"this_property": ["r²SCAN single point, 2 runs (7 atoms): 18 s (60 k-points) and 27 s (200 k-points) on 4 vCPUs (Intel Xeon).", "r²SCAN single point with band energies, 3 runs (7 atoms, 60 k-points): from 18 s (bands at 50 k-points) to 27 s (bands at 106 k-points) on 4 vCPUs (Intel Xeon), summing to 65 s.", "r²SCAN+SOC single point with band energies (7 atoms, 60 k-points, with a search for the band edges over many further k-points): 2.3 min on 16 vCPUs (Intel Xeon).", "Together these used 45 vCPU-minutes."]}}